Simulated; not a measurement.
{"formula": "Y4PtGa3", "space_group": "Imm2", "property": "relaxed structure and formation energy", "method": {"name": "r²SCAN", "program": "dft", "known_error": "On alloys and other crystals with few anions or none in our tests, it missed measured formation enthalpies by 0.05 eV per atom and volumes by 1.5% on average. Its competing phases and elements may have used any of our builds. Put on one zero, their energies agreed within 0.13 meV per atom in nine of ten, but about one magnetic run in fifty ended in another state."}, "notes": ["A learned potential took the relaxation's first steps, and DFT finished it. No distortion of lower symmetry was looked for, except any that an order of spins or orbitals brings, so the crystal may be unstable against one.", "The values with spin–orbit coupling rest on a further run, with no atom moved. All the others leave it out.", "The hull is built from a list of measured and predicted phases of these elements, in the same method. Most of those were relaxed by a learned potential and then loosely by DFT, which in a few left the potential's cell as it was.", "In our tests the cohesive energies of 22 transition metals missed by 0.4 eV per atom on average, and a compound carries its elements' errors in proportion.", "The states at the Fermi level are averaged over about 0.1 eV.", "A label such as Y1 counts that element's sites, in the structure's order.", "The formation energy is relative to hcp Y (ferromagnetic in r²SCAN, unlike the real metal; the moments lower that metal by about 40 meV per Y atom), fcc Pt and α-Ga."], "structure": {"cell": {"a": 3.963, "b": 4.342, "c": 21.803}, "sites": [["Y", "2a", 0, 0, 0], ["Y", "2a", 0, 0, 0.3929], ["Y", "2b", 0, 0.5, 0.1357], ["Y", "2b", 0, 0.5, 0.75], ["Pt", "2a", 0, 0, 0.5302], ["Ga", "2a", 0, 0, 0.8562], ["Ga", "2b", 0, 0.5, 0.2818], ["Ga", "2b", 0, 0.5, 0.6099]], "relaxed_in": "r²SCAN", "before_relaxation": {"source": "a calculated one, made by putting other elements into a structure from the Materials Project or the Crystallography Open Database and relaxing it with the learned potential PET-OMat", "space_group": "Imm2", "cell": {"a": 3.932, "b": 4.392, "c": 21.852}, "sites": [["Y", "2a", 0, 0, 0], ["Y", "2a", 0, 0, 0.394], ["Y", "2b", 0, 0.5, 0.1372], ["Y", "2b", 0, 0.5, 0.7505], ["Pt", "2a", 0, 0, 0.5312], ["Ga", "2a", 0, 0, 0.8584], ["Ga", "2b", 0, 0.5, 0.2811], ["Ga", "2b", 0, 0.5, 0.6111]]}}, "values": {"formation_energy_eV_per_atom": -0.891, "energy_above_hull_meV_per_atom": 20, "cohesive_energy_eV_per_atom": 4.73, "band_gap_eV": 0.0, "states_at_fermi_level_per_eV_per_atom": 0.57, "unenhanced_sommerfeld_coefficient_mJ_per_K2_per_mol_of_atoms": 1.33, "density_g_per_cm3": 6.73, "volume_Å3_per_atom": 23.44, "magnetic_order": "none", "formation_energy_with_spin_orbit_eV_per_atom": -0.888, "band_gap_with_spin_orbit_eV": 0.0, "states_at_fermi_level_with_spin_orbit_per_eV_per_atom": 0.57, "dimensions_of_bonding": 3, "is_polar": true, "nearest_neighbours_Å": {"Ga–Ga": 2.56, "Pt–Ga": 2.78, "Y–Ga": 2.99, "Y–Pt": 2.99}, "neighbours": {"Y1": "4 Pt at 3.01 Å, 3 Ga (2 at 3.11 and 1 at 3.13 Å) and 6 Y (2 at 3.67 and 4 at 3.75 Å)", "Y2": "1 Pt at 2.99 Å, 6 Ga (4 at 3.05 and 2 at 3.25 Å) and 6 Y (2 at 3.69 and 4 at 3.75 Å)", "Y3": "5 Ga (4 at 2.99 and 1 at 3.18 Å), 2 Pt at 3.04 Å and 8 Y (2 at 3.67, 4 at 3.85 and 2 at 3.96 Å)", "Y4": "7 Ga (4 at 3.02, 1 at 3.05 and 2 at 3.17 Å) and 8 Y (2 at 3.69, 4 at 3.85 and 2 at 3.96 Å)", "Pt": "2 Ga at 2.78 Å and 7 Y (1 at 2.99, 4 at 3.01 and 2 at 3.04 Å)", "Ga1 and Ga2": "2 Ga at 2.56 Å (101° apart) and 7 Y at 3.02 to 3.25 Å", "Ga3": "2 Pt at 2.78 Å and 7 Y (4 at 2.99, 1 at 3.05 and 2 at 3.11 Å)"}, "shortest_distances_of_other_pairs_Å": {"Pt–Pt": 3.96}, "lowest_mixture_of_other_formulas": [{"formula": "YGa", "space_group": "Cmcm", "share_of_atoms": 0.75, "formation_energy_eV_per_atom": -0.764, "structure_is_from": "the Materials Project"}, {"formula": "YPt", "space_group": "Pnma", "share_of_atoms": 0.25, "formation_energy_eV_per_atom": -1.351, "structure_is_from": "the Materials Project"}], "energy_above_that_mixture_meV_per_atom": 20}, "notes_on_the_results": {"notes": ["Another structure of this formula, one from Alexandria in space group Pmm2, lies 19 meV per atom above the crystal.", "No lower state came from starting with parallel or opposed spins."]}, "run_times": {"relaxation_and_ground_state": ["r²SCAN single point, 10 runs (8 atoms): from 12 s (160 k-points, light settings) to 33 s (160 k-points, spin-polarised, light settings) on 4 vCPUs (AMD EPYC), summing to 4.1 min.", "r²SCAN single point, 2 runs (16 atoms, 100 k-points, spin-polarised, light settings): 26 to 33 s each on 16 vCPUs (AMD EPYC).", "r²SCAN relaxation (8 atoms, 200 k-points, 5 steps): 14 s on 16 vCPUs (AMD EPYC).", "r²SCAN single point with band energies (8 atoms, 240 k-points, bands at 206 k-points): 16 s on 16 vCPUs (AMD EPYC).", "r²SCAN single point with density of states (8 atoms, 144 k-points, 1,152-point k-mesh for the density of states): 10 s on 16 vCPUs (AMD EPYC).", "r²SCAN+SOC single point with density of states (8 atoms, 144 k-points, 1,152-point k-mesh for the density of states): 35 s on 16 vCPUs (AMD EPYC).", "Together these used 52 vCPU-minutes."]}}